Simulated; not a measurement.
{"formula": "PbTe", "space_group": "Fm-3m", "property": "point defect", "of": {"defect": "Co on Pb's site"}, "method": {"name": "HSE06 supercell at one k-point, with the atoms relaxed from where r²SCAN+rVV10 left them after a search in PBEsol, and corrected for its size, with r²SCAN+rVV10's changes of energy in a larger supercell of 128 atoms", "program": "VASP 6.6.1, with our DFT code for the band gap and the permittivities, our DFT code for the step to the valence-band top, and pydefect 0.10.1 for the correction", "known_error": "Twelve levels of V to Ni in five semiconductors, none an oxide or halide, lay 0.2 eV too near the valence band on average and up to 0.75; those tests had no larger supercell and no relaxation in the hybrid. Any check of this hybrid's levels against measurement, here or in the notes, used r²SCAN's step from the supercell's highest filled level to the valence-band top. None was repeated with the hybrid's own step, which is used here. That step is calculated in our DFT code, and is taken to be the same in VASP."}, "notes": ["Charges from +3 to −1 were calculated, in a supercell of 54 atoms whose images lie 13.8 Å apart. There, at one mean-value k-point, away from Γ, VASP relaxed 24 defect structures with PBEsol, and then, with r²SCAN+rVV10, the best at each charge that the defect held. A relaxation stops, often at its first step in the second functional, once it is predicted to gain under 4 meV more in the first or 8 meV in the second, and that gain is counted. One that runs out of steps may have up to 50 meV left. The size correction (after Kumagai and Oba) uses a static permittivity of over 200.", "Where Co has a partly filled d or f shell, its levels are less sure, since its starting structures and spins are r²SCAN's, and a hybrid too can misplace such a shell.", "The remaining notes are on the crystal's structure and ground state.", "The ground state's two gaps alone don't show whether spin–orbit coupling has inverted the bands.", "Without spin–orbit coupling, the gap in r²SCAN+rVV10 of a compound of Pb, Bi or Po can be far wider than the real one, as it is in PbTe and Bi₂Te₃.", "With spin–orbit coupling a gap in r²SCAN+rVV10 is usually too narrow, unless the bands are inverted, so it needn't be nearer the real one than the gap without."], "caution": "Some of these results are doubtful; see the notes after them.", "values": {"host_band_gap_eV": 1.15, "stable_charges": [0, -1], "further_charges_may_be_stable": true, "transition_levels": [{"charges": "0/-1", "above_valence_band_eV": 0.91, "below_conduction_band_eV": 0.24}], "capture_of_a_carrier": {"charge_before": -1, "captures": "hole", "zero_phonon_line_eV": 0.91, "relaxation_energy_eV": 0.17, "mean_phonon_energy_meV": 10, "huang_rhys_factor": null, "classical_barrier_to_nonradiative_capture_eV": null, "emission_peak_if_radiative_eV": 0.74, "emission_width_at_300_K_eV": 0.22}}, "structure": {"cell": {"a": 6.492}, "sites": [["Pb", "4a", 0, 0, 0], ["Te", "4b", 0.5, 0.5, 0.5]], "relaxed_in": "r²SCAN+rVV10", "starting_structure": "a measured one from the Crystallography Open Database"}, "ground_state": {"method": "r²SCAN+rVV10", "program": "our DFT code", "energy_above_hull_meV_per_atom": 0, "magnetic_order": "none"}, "notes_on_the_results": {"notes": ["VASP then relaxed the perfect cell and four of the defect's structures in HSE06, on the same lattice but without dispersion forces. The perfect cell's atoms hardly moved. The valence-band top is the perfect cell's highest level, moved by HSE06's own step from its k-point to the true top, and the gap of 1.1 eV is HSE06's by our DFT code. These values leave out spin–orbit coupling, which narrows the ground state's gap by 0.93 eV. The step from the perfect cell's highest filled level to the valence-band top is 0.33 eV, by two HSE06 runs in our DFT code on r²SCAN+rVV10's structures: the perfect supercell at its one k-point, and the crystal's own cell on a k-mesh. Having only one k-point shifts that level, usually downwards through the exact exchange, and counting the step from it cancels that error.", "With r²SCAN+rVV10, VASP also relaxed the states that are stable or nearly so in a larger supercell, of 128 atoms whose images lie 18.4 Å apart, and corrected them likewise. That changed their energies by +0.20 eV at 0 and +0.18 eV at −1. HSE06 wasn't run in that cell, and its energies at those charges are given the same changes.", "Not every state passed its checks in the larger supercell: at a charge of +1, a carrier that was held in the first cell didn't stay localised there. So that cell gives no settled energy at a charge of +1. Any figure for that charge is only rough, and takes its change from the nearest states that passed, as +0.20 eV at +1.", "As the Fermi level rises through the gap, the defect's charge goes from 0 to −1. (0/−1) lies 0.91 eV above the valence-band top and 0.24 eV below the conduction-band bottom. It isn't known whether the defect can turn positive.", "At a charge of 0, with three unpaired electrons and 94% of the atoms' spin on one Co, it has 4 Te at 2.70 to 2.74 Å, where Pb had 6 Te at 3.25 Å (of which 2 Te are now 3.82 Å away), and lies 0.6 Å off the site. At a charge of −1, with two unpaired electrons and 97% of the atoms' spin on one Co, it has 4 Te at 2.72 to 2.83 Å, where Pb had 6 Te at 3.25 Å (of which 2 Te are now 3.81 Å away), and lies 0.6 Å off the site.", "In HSE06 some of the charge is in a band at a charge of +1, so that state is left out.", "The defect's own relaxation in HSE06 gained 0.06 eV at +3, 0.03 eV at 0 and 0.03 eV at −1.", "At a charge of −1 the defect can capture a hole from the valence-band top, which frees 0.91 eV. The atoms then move, by 5.8 amu^½ Å in mass-weighted distance, and give 0.17 eV to phonons, so the emission peaks at 0.74 eV. Of that relaxation, 0.09 eV is the correction for the cell's size, mostly for the ions' polarisation beyond it. The motion and its forces are only those within the cell. By the forces that set off that motion, the phonons' mean energy is 10 meV. That makes the band 0.10 eV wide at half its height in the cold, and 0.22 eV at 300 K. The classical barrier to capture and the Huang–Rhys factor are too sensitive to the small forces that were left on the initial structure to be given. Any error in HSE06's gap passes into these energies. Stiff modes rule the phonons' mean energy, so a Huang–Rhys factor made from it would be a lower bound. This isn't the light of a transition within Co's own d or f shells, which wasn't calculated. In our one test, HSE06 put the emission of C in GaN 0.6 eV too low.", "Places off the site weren't searched at a charge of +1, and so small an ion may lie lower at one. Only the nearest neighbours are listed, so longer bonds may be left out.", "At least one of VASP's SCFs in the hybrid diverged. Our script discards such an SCF and tries again, with gentler mixing or else by direct minimisation (ALGO = All), which the inputs here may not show. A retry can fail too, or end in an electronic state that isn't the lowest."]}, "run_times": {"this_property": ["Our DFT code, r²SCAN single point, 2 runs (2 atoms): 3 s (8×8×8 k-mesh) and 6 s (5×5×5 k-mesh) on 4 vCPUs (Intel Xeon).", "Our DFT code, r²SCAN single point with band energies, 3 runs (2 atoms): from 3 s (5×5×5 k-mesh, bands at 47 k-points) to 5 s (5×5×5 k-mesh, bands at 13 k-points) on 4 vCPUs, summing to 12 s.", "Our DFT code, HSE06 single point with band energies (2 atoms, 6×6×6 k-mesh, bands at 1 k-point): 8 s on 16 vCPUs (AMD EPYC).", "Our DFT code, r²SCAN DFPT Γ-point phonons, permittivity and Born charges with their ground state (2 atoms, 7×7×7 k-mesh, 11×11×11 k-mesh for the density and further k-points of its own for the field's response): 38 s on 4 vCPUs (AMD EPYC).", "Our DFT code, r²SCAN DFPT Γ-point phonons with their ground state (2 atoms, 11×11×11 k-mesh): 12 s on 4 vCPUs (AMD EPYC).", "pydefect, finite-size charge corrections, 35 runs: 2 to 3 s each on 4 vCPUs, summing to 75 s.", "Our DFT code, HSE06 single point of the perfect supercell for the step to the valence-band top (54 atoms, 1 k-point): 22 s on 16 vCPUs (Intel Xeon).", "Our DFT code, HSE06 single point with band edges for the step to the valence-band top (2 atoms, 392 k-points): 8 s on 16 vCPUs (Intel Xeon).", "Its runs, timed or not, include those on the perfect crystal, and the semilocal search for the defect's structures."]}}